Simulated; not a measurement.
{"formula": "Ti4InGaN2", "space_group": "P-6m2", "property": "relaxed structure and formation energy", "method": {"name": "r²SCAN", "program": "dft", "known_error": "On compounds other than oxides and halides in our tests, it missed measured formation enthalpies by 0.06 eV per atom and volumes by 1.6% on average. Its competing phases and elements may have used any of our builds. Put on one zero, their energies agreed within 0.13 meV per atom in nine of ten, but about one magnetic run in fifty ended in another state."}, "notes": ["A learned potential took the relaxation's first steps, and DFT finished it. No distortion of lower symmetry was looked for, except any that an order of spins or orbitals brings, so the crystal may be unstable against one.", "The hull is built from a list of measured and predicted phases of these elements, in the same method. Most of those were relaxed by a learned potential and then loosely by DFT, which in a few left the potential's cell as it was.", "In our tests the cohesive energies of 22 transition metals missed by 0.4 eV per atom on average, and a compound carries its elements' errors in proportion.", "The states at the Fermi level are averaged over about 0.1 eV.", "A label such as Ti1 counts that element's sites, in the structure's order.", "Our list of phases has no other structure of this formula, so none was compared."], "values": {"formation_energy_eV_per_atom": -1.264, "energy_above_hull_meV_per_atom": 4, "cohesive_energy_eV_per_atom": 5.46, "band_gap_eV": 0.0, "states_at_fermi_level_per_eV_per_atom": 0.45, "unenhanced_sommerfeld_coefficient_mJ_per_K2_per_mol_of_atoms": 1.05, "density_g_per_cm3": 6.17, "volume_Å3_per_atom": 13.59, "magnetic_order": "none", "dimensions_of_bonding": 3, "is_polar": false, "nearest_neighbours_Å": {"Ti–N": 2.08, "Ti–Ga": 2.77, "Ti–In": 2.97}, "neighbours": {"Ti1": "3 N at 2.09 Å, 3 Ga at 2.77 Å and 9 Ti (3 at 2.87 and 6 at 3.03 Å)", "Ti2": "3 N at 2.08 Å, 9 Ti (3 at 2.87 and 6 at 3.03 Å) and 3 In at 2.97 Å", "In": "6 Ti at 2.97 Å and 6 In at 3.03 Å [anticuboctahedron]", "Ga": "6 Ti at 2.77 Å and 6 Ga at 3.03 Å [anticuboctahedron]", "N": "6 Ti (3 at 2.08 and 3 at 2.09 Å) [NTi₆ octahedron, angles 87 to 93°]"}, "lowest_mixture_of_other_formulas": [{"formula": "Ti2GaN", "space_group": "P6_3/mmc", "share_of_atoms": 0.5, "formation_energy_eV_per_atom": -1.325, "structure_is_from": "the Materials Project"}, {"formula": "Ti2InN", "space_group": "P6_3/mmc", "share_of_atoms": 0.5, "formation_energy_eV_per_atom": -1.21, "structure_is_from": "the Materials Project"}], "energy_above_that_mixture_meV_per_atom": 4}, "structure": {"cell": {"a": 3.033, "c": 13.642}, "sites": [["Ti", "2g", 0, 0, 0.3426], ["Ti", "2h", "1/3", "2/3", 0.176], ["In", "1a", 0, 0, 0], ["Ga", "1d", "1/3", "2/3", 0.5], ["N", "2i", "2/3", "1/3", 0.2587]], "relaxed_in": "r²SCAN", "before_relaxation": {"source": "a calculated one from the Open Quantum Materials Database", "space_group": "P-6m2", "cell": {"a": 3.045, "c": 13.66}, "sites": [["Ti", "2g", 0, 0, 0.3422], ["Ti", "2h", "1/3", "2/3", 0.1756], ["In", "1a", 0, 0, 0], ["Ga", "1d", "1/3", "2/3", 0.5], ["N", "2i", "2/3", "1/3", 0.2582]]}}, "notes_on_the_results": {"notes": ["Through its 3 N, each Ti shares edges with 3 Ti, and corners with 9 Ti (Ti–N–Ti 93 to 180°). That count leaves out In and Ga.", "The formation energy is relative to ω-Ti (lower in r²SCAN than its usual form), tetragonal In, α-Ga and N₂ molecules.", "No lower state came from starting with parallel spins."]}, "run_times": {"relaxation_and_ground_state": ["The learned potential PET-MAD, first guess at the structure, which DFT may not use (8 atoms): 14 s on 4 vCPUs (AMD EPYC).", "r²SCAN single point, 5 runs (8 atoms): from 8 s (432 k-points, light settings) to 14 s (1,024 k-points) on 4 vCPUs (AMD EPYC), summing to 58 s.", "r²SCAN relaxation (8 atoms, 432 k-points, 5 steps): 17 s on 4 vCPUs (AMD EPYC).", "r²SCAN relaxation (8 atoms, 1,024 k-points, 4 steps): 12 s on 16 vCPUs (AMD EPYC).", "r²SCAN single point with band energies (8 atoms, 507 k-points, bands at 174 k-points): 23 s on 4 vCPUs (AMD EPYC).", "Together these used 11 vCPU-minutes."]}}